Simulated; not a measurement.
{"formula": "BaVN3", "space_group": "Cmcm", "property": "relaxed structure and formation energy", "method": {"name": "r²SCAN", "program": "dft", "known_error": "On compounds other than oxides and halides in our tests, it missed measured formation enthalpies by 0.06 eV per atom and volumes by 1.6% on average. Its competing phases and elements may have used any of our builds. Put on one zero, their energies agreed within 0.13 meV per atom in nine of ten, but about one magnetic run in fifty ended in another state."}, "notes": ["A learned potential took the relaxation's first steps, and DFT finished it. No distortion of lower symmetry was looked for, except any that an order of spins or orbitals brings, so the crystal may be unstable against one.", "The hull is built from a list of measured and predicted phases of these elements, in the same method. Most of those were relaxed by a learned potential and then loosely by DFT, which in a few left the potential's cell as it was.", "In our tests the cohesive energies of 22 transition metals missed by 0.4 eV per atom on average, and a compound carries its elements' errors in proportion.", "A label such as N1 counts that element's sites, in the structure's order.", "The formation energy is relative to bcc Ba, bcc V and N₂ molecules.", "Our list of phases has no other structure of this formula, so none was compared."], "caution": "Some of these results are doubtful; see the notes after them.", "values": {"formation_energy_eV_per_atom": -0.993, "energy_above_hull_meV_per_atom": 65, "cohesive_energy_eV_per_atom": 5.21, "band_gap_eV": 0.0, "states_at_fermi_level_per_eV_per_atom": 0.12, "unenhanced_sommerfeld_coefficient_mJ_per_K2_per_mol_of_atoms": 0.29, "density_g_per_cm3": 4.9, "volume_Å3_per_atom": 15.61, "magnetic_order": "none", "dimensions_of_bonding": 3, "is_polar": false, "nearest_neighbours_Å": {"N–N": 1.33, "V–N": 1.81, "Ba–N": 2.85}, "neighbours": {"Ba": "10 N (2 at 2.85, 4 at 2.99 and 4 at 3.10 Å) [2 more N at 3.71 Å]", "V": "4 N (2 at 1.81 and 2 at 1.82 Å) [VN₄ tetrahedron, angles 105 to 111°]", "N1": "2 V at 1.82 Å (180° apart) and 4 Ba at 3.10 Å", "N2": "1 N at 1.33 Å, 1 V at 1.81 Å (N–N–V 143°) and 3 Ba (1 at 2.85 and 2 at 2.99 Å)"}, "shortest_distances_of_other_pairs_Å": {"Ba–V": 3.54, "V–V": 3.63}, "lowest_mixture_of_other_formulas": [{"formula": "BaV2N4", "space_group": "Pa-3", "share_of_atoms": 0.467, "formation_energy_eV_per_atom": -1.149, "structure_is_from": "the Materials Project"}, {"formula": "Ba2VN3", "space_group": "Cmce", "share_of_atoms": 0.4, "formation_energy_eV_per_atom": -1.299, "structure_is_from": "the Materials Project"}, {"formula": "N2", "space_group": "Pa-3", "share_of_atoms": 0.133, "formation_energy_eV_per_atom": -0.016, "structure_is_from": "the Materials Project"}], "energy_above_that_mixture_meV_per_atom": 65}, "structure": {"cell": {"a": 4.227, "b": 12.788, "c": 5.774}, "sites": [["Ba", "4c", 0, 0.363, 0.25], ["V", "4c", 0, 0.0862, 0.25], ["N", "4a", 0, 0, 0], ["N", "8g", 0.1571, 0.6711, 0.25]], "relaxed_in": "r²SCAN", "before_relaxation": {"source": "a calculated one from the Open Quantum Materials Database", "space_group": "Cmcm", "cell": {"a": 4.269, "b": 12.583, "c": 5.757}, "sites": [["Ba", "4c", 0, 0.368, 0.25], ["V", "4c", 0, 0.0889, 0.25], ["N", "4a", 0, 0, 0], ["N", "8g", 0.1542, 0.6747, 0.25]]}}, "notes_on_the_results": {"notes": ["The states at the Fermi level are averaged over about 0.1 eV. Its bands overlap so little that this average may be what gives it most of them, so they and the Sommerfeld coefficient are only rough.", "Through its 10 N, Ba shares edges with 10 Ba and 7 V, and corners with 4 Ba. Through its 4 N, V shares edges with 7 Ba, and corners with 2 V (V–N–V 180°).", "No lower state came from starting with parallel or opposed spins. The first, coarse run had moments, which died in the relaxation.", "It has no gap, as the valence and conduction bands overlap, by at least 0.16 eV.", "Its bands, in r²SCAN, touch or overlap only slightly, and that functional can close a real gap."]}, "run_times": {"relaxation_and_ground_state": ["The learned potential PET-OMat, first guess at the structure, which DFT may not use (10 atoms): 11 s on 4 vCPUs (AMD EPYC).", "r²SCAN single point, 6 runs (10 atoms): from 9 s (192 k-points, light settings) to 24 s (192 k-points, spin-polarised, light settings) on 4 vCPUs (AMD EPYC), summing to 1.8 min.", "r²SCAN single point, 4 runs (20 atoms, 96 k-points, spin-polarised, light settings): 9 to 12 s each on 16 vCPUs (AMD EPYC), summing to 43 s.", "r²SCAN relaxation, 2 runs (10 atoms, 240 k-points, spin-polarised, 7 steps): 22 s each on 16 vCPUs (AMD EPYC).", "r²SCAN single point with band energies, 2 runs (10 atoms, 270 k-points): 9 s (bands at 244 k-points) and 16 s (bands at 808 k-points) on 16 vCPUs (AMD EPYC).", "r²SCAN single point with band energies, 2 runs (10 atoms, 270 k-points): 15 s (bands at 30 k-points) and 18 s (bands at 11 k-points) on 4 vCPUs (AMD EPYC).", "Together these used 40 vCPU-minutes."]}}